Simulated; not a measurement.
{"formula": "Pd3Zn3Al2", "space_group": "P-62m", "property": "electric field gradients and quadrupole couplings", "method": {"name": "r²SCAN", "program": "our DFT code", "known_error": "In our tests on 74 crystals, 83 quadrupole couplings of various elements lay typically 10% from the measured ones, and within 25% four times in five, though small ones can be far off."}, "notes": ["The gradients are for atoms at rest. Vzz is the tensor's principal value of largest size. A coupling is the size of eQVzz/h, for the isotope's tabulated quadrupole moment Q (Stone, IAEA, INDC(NDS)-0833, 2021).", "The gradient at Pd is what is left of large parts that cancel. In our repeats of gradients over 0.3 × 10²¹ V/m² that passed our other checks, our DFT code's and VASP's sizes differed by over a quarter at 3 of 36 sites of Pd and 12 of 55 of Pt."], "caution": "Some of these results are doubtful; see the notes after them.", "values": {"sites": {"Pd": {"Vzz_1e21_V_per_m2": -7.12, "asymmetry": 0.11, "isotope": "105Pd", "quadrupole_coupling_size_MHz": 114, "highest_NQR_line_MHz": 34.0}, "Zn": {"Vzz_1e21_V_per_m2": -5.32, "asymmetry": 0.46, "isotope": "67Zn", "quadrupole_coupling_size_MHz": 15.7, "highest_NQR_line_MHz": 4.54}, "Al": {"Vzz_1e21_V_per_m2": 0.19, "asymmetry": 0.0, "Vzz_axis": "along c (towards a neighbouring Al)", "isotope": "27Al", "quadrupole_coupling_size_MHz": 0.678, "highest_NQR_line_MHz": 0.204}}}, "structure": {"cell": {"a": 6.843, "c": 2.87}, "sites": [["Pd", "3f", 0.3807, 0, 0], ["Zn", "3g", 0.7671, 0, 0.5], ["Al", "2d", "1/3", "2/3", 0.5]], "relaxed_in": "r²SCAN", "starting_structure": "a calculated one from the Alexandria database"}, "ground_state": {"method": "r²SCAN", "program": "our DFT code", "energy_above_hull_meV_per_atom": 77, "magnetic_order": "none"}, "notes_on_the_results": {"notes": ["By Löwdin's projections, Al's p orbital along the axis of Vzz holds 0.81 electrons, and the two across it 0.94 each on average. These counts move charge from anions to cations, so they compare only between sites with like neighbours, and to about 0.03 electron. In our tests an imbalance of under 0.2 electron followed the gradient poorly.", "At Pd and Zn, a coarser mesh of k-points may change the gradient by up to a quarter, or by 0.04 × 10²¹ V/m² where it is small."]}, "run_times": {"this_property": ["Our DFT code, r²SCAN single point with electric field gradients (8 atoms, 4,032 k-points): 18 s on 16 vCPUs (AMD EPYC).", "Our DFT code, r²SCAN single point with electric field gradients (8 atoms, 2,200 k-points): 39 s on 4 vCPUs (AMD EPYC).", "Our DFT code, r²SCAN single point (8 atoms, 833 k-points): 25 s on 4 vCPUs (AMD EPYC).", "Together these used 9.1 vCPU-minutes."]}}